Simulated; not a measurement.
{"formula": "Y2CoPd", "space_group": "P4/mmm", "property": "orbital make-up of the electronic states", "method": {"name": "r²SCAN, with Löwdin's projections of the states", "program": "our DFT code", "known_error": "In our tests on 61 crystals, our DFT code and VASP agreed within 0.05 eV on a centre and 1 point on a share nine times in ten, but another choice of orbitals often changes a share by 10 to 60% of itself, and typically moves a centre by 0.1 eV, or by 0.3 for an early metal's d and 0.7 for a metal's p."}, "notes": ["Our DFT code projects the states on free atoms' orbitals, made orthogonal by Löwdin's method, and our own script averages over energy, so counts and shares are approximate.", "A shell's centre is the mean energy of the middle 80% of its filled states, over all its element's atoms, and its marks are the means around their 10% and 90% points. Its count includes its share of the bonds, so a formally empty shell has one too.", "Energies are from the Fermi level, and states are counted down to −12 eV, or −17 for Y 4d. A shell may have gaps between its marks, so its centre is a mean and needn't be a level. Weight in a distant band can pull a mark far out, and the centre too.", "Densities of states are of both spins, and are converged to about 5%, except beside narrow peaks and in dips. Those at the Fermi level are averaged over about 0.1 eV, so beside a steep edge they take in its tail.", "The rest of the states lies in shells that aren't named, such as most elements' outer s, or in no orbital, as between the atoms. Most metals' empty p shells aren't projected on, so their neighbours' counts and shares take in part of that weight.", "The d shell of Y is wide enough to take in part of the neighbours' states, so its weight in the filled states and at the Fermi level can be too high.", "The remaining notes are on the crystal's structure and ground state.", "r²SCAN puts the magnetic metals Cr, Fe and Co too low in energy beside many of their compounds, so one that has been made can seem unstable, most of all where that element is among its competing phases.", "r²SCAN can give a metal moments that are too large, or that the real one lacks, and can choose the wrong order."], "structure": {"cell": {"a": 3.456, "c": 6.86}, "sites": [["Y", "2g", 0, 0, 0.2416], ["Co", "1c", 0.5, 0.5, 0], ["Pd", "1d", 0.5, 0.5, 0.5]], "relaxed_in": "r²SCAN", "starting_structure": "a calculated one from the Alexandria database"}, "values": {"filled_shells": {"Y 4d": {"electrons_per_atom": 2.1, "centre_eV": -2.08, "lower_mark_eV": -4.0, "upper_mark_eV": -0.5}, "Co 3d": {"electrons_per_atom": 7.8, "centre_eV": -1.92, "lower_mark_eV": -3.1, "upper_mark_eV": -1.0}, "Pd 4d": {"electrons_per_atom": 9.3, "centre_eV": -3.47, "lower_mark_eV": -4.1, "upper_mark_eV": -2.4}}, "states_at_the_fermi_level_per_eV_per_atom": 0.45, "mean_states_per_eV_per_atom_in_ranges_from_the_fermi_level": {"−1.5 to 0 eV": 0.94, "−0.3 to 0 eV": 0.43, "0 to 0.3 eV": 0.51, "0 to 1.5 eV": 0.71}, "shares_at_the_fermi_level_percent": {"Y 4d": 54, "Co 3d": 11, "Pd 4d": 6, "the rest": 29}, "states_at_the_fermi_level_per_eV_per_atom_of_its_element": {"Y 4d": 0.49, "Co 3d": 0.2, "Pd 4d": 0.1}}, "ground_state": {"method": "r²SCAN", "program": "our DFT code", "energy_above_hull_meV_per_atom": 5, "magnetic_order": "ferromagnetic"}, "notes_on_the_results": {"notes": ["Within 1.5 eV of the Fermi level the density of states, per eV and atom and averaged over about 0.1 eV, is highest (1.89) at −1.05 eV. It stays above half of that from −1.63 to −0.88 eV, which reaches beyond those 1.5 eV. Within 1.5 eV of the Fermi level it is lowest (0.38) at −0.50 eV."]}, "run_times": {"this_property": ["Our DFT code, r²SCAN single point with density of states (4 atoms, 500 k-points, 3,610-point k-mesh for the density of states, spin-polarised): 59 s on 4 vCPUs (AMD EPYC)."]}}